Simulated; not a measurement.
{"formula": "KNaCaSn", "space_group": "F-43m", "property": "Bader charges", "method": {"name": "r²SCAN, with Bader's analysis of the density", "program": "our DFT code", "known_error": "In our tests on over 100 crystals, our DFT code's and VASP's mean charges of an element differed by 0.01 e in the median, and by about 0.3 e at most, in perchlorates, where our DFT code's match a calculation with all the electrons."}, "notes": ["A Bader charge is not an oxidation state: in a salt it's usually smaller, and in an alloy it also counts how the atoms share the space.", "Our own script averages the atoms' charges, and gives any maximum of the density on a bond between two like atoms of a non-metal or metalloid to those atoms.", "The values leave out spin–orbit coupling."], "structure": {"cell": {"a": 7.883}, "sites": [["K", "4a", 0, 0, 0], ["Na", "4c", 0.25, 0.25, 0.25], ["Ca", "4d", 0.75, 0.75, 0.75], ["Sn", "4b", 0.5, 0.5, 0.5]], "relaxed_in": "r²SCAN", "starting_structure": "a calculated one from the Alexandria database"}, "values": {"mean_charges_e": {"K": 0.63, "Na": 0.76, "Ca": 1.28, "Sn": -2.67}, "mean_basin_volumes_Å3": {"K": 22.7, "Na": 11.2, "Ca": 18.5, "Sn": 70.0}}, "ground_state": {"method": "r²SCAN", "program": "our DFT code", "energy_above_hull_meV_per_atom": 41, "magnetic_order": "none"}, "notes_on_the_results": {"notes": ["The remaining notes are on the crystal's structure and ground state.", "At its size, the gap in r²SCAN is typically 20 to 40% too narrow, by our tests, and can be under half the real one."]}, "run_times": {"this_property": ["Our DFT code, r²SCAN single point with Bader charges (4 atoms, 7×7×7 k-mesh): 6 s on 4 vCPUs (Intel Xeon)."]}}